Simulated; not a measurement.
{"formula": "Fr2TiAs2", "space_group": "Ibam", "property": "relaxed structure and formation energy", "method": {"name": "r²SCAN+rVV10", "program": "dft", "known_error": "On compounds with a large volume per atom in our tests, it missed measured formation enthalpies by 0.06 eV per atom and volumes by 1.7% on average."}, "notes": ["A learned potential took the relaxation's first steps, and DFT finished it. No distortion of lower symmetry was looked for, except any that an order of spins or orbitals brings, so the crystal may be unstable against one.", "The values with spin–orbit coupling rest on a further run, with no atom moved. All the others leave it out.", "The hull is built from a list of measured and predicted phases of these elements, in the same method. Most of those were relaxed by a learned potential and then loosely by DFT, which in a few left the potential's cell as it was.", "Our list of phases has no other structure of this formula, so none was compared.", "Nearly all the compounds of Fr from which the hull is built are copies of like elements' compounds, so a missing competing phase is likelier than usual.", "Francium has no stable isotope, so this crystal is radioactive."], "caution": "Some of these results are doubtful; see the notes after them.", "values": {"formation_energy_eV_per_atom": -0.781, "energy_above_hull_meV_per_atom": 0, "band_gap_eV": 0.52, "gap_is_direct": true, "least_direct_gap_eV": 0.52, "density_g_per_cm3": 5.61, "volume_Å3_per_atom": 38.11, "magnetic_order": "none", "formation_energy_with_spin_orbit_eV_per_atom": -0.787, "band_gap_with_spin_orbit_eV": 0.52, "least_direct_gap_with_spin_orbit_eV": 0.52, "dimensions_of_bonding": 3, "is_polar": false, "nearest_neighbours_Å": {"Ti–As": 2.48, "Fr–As": 3.75}, "neighbours": {"Fr": "6 As at 3.75 to 4.14 Å, 2 Ti at 3.93 Å and 2 Fr at 4.06 Å", "Ti": "4 As at 2.48 Å and 2 Ti at 3.32 Å [TiAs₄ tetrahedron, angles 96 to 117°]", "As": "2 Ti at 2.48 Å (84° apart) and 6 Fr at 3.75 to 4.14 Å"}, "lowest_mixture_of_other_formulas": [{"formula": "Fr8TiAs4", "space_group": "Fd-3m", "share_of_atoms": 0.459, "formation_energy_eV_per_atom": -0.524, "structure_is_by_analogy": true}, {"formula": "TiAs", "space_group": "P6_3/mmc", "share_of_atoms": 0.329, "formation_energy_eV_per_atom": -1.082, "structure_is_from": "the Materials Project"}, {"formula": "Fr5As4", "space_group": "C2/m", "share_of_atoms": 0.212, "formation_energy_eV_per_atom": -0.545, "structure_is_by_analogy": true}], "energy_above_that_mixture_meV_per_atom": -69}, "structure": {"cell": {"a": 7.807, "b": 14.686, "c": 6.649}, "sites": [["Fr", "8j", 0.1493, 0.3446, 0], ["Ti", "4a", 0, 0, 0.25], ["As", "8j", 0.165, 0.0895, 0]], "relaxed_in": "r²SCAN+rVV10", "before_relaxation": {"source": "a guess, made by putting other elements into another crystal's structure, with its cell estimated from like compounds, by learned potentials and a fit to DFT's volumes", "space_group": "Ibam", "cell": {"a": 7.929, "b": 14.634, "c": 6.771}, "sites": [["Fr", "8j", 0.1451, 0.3456, 0], ["Ti", "4a", 0, 0, 0.25], ["As", "8j", 0.1632, 0.0902, 0]]}}, "notes_on_the_results": {"notes": ["With a gap as narrow as this crystal's, r²SCAN+rVV10 can put the wrong valley lowest, as it does in Ge.", "Through its 4 As, Ti shares edges with 2 Ti. That count leaves out Fr.", "The formation energy is relative to bcc Fr (a calculated form, as the solid has never been made), ω-Ti (lower in r²SCAN+rVV10 than its usual form) and grey As.", "The relaxed crystal is itself among the listed phases, one built by analogy with a form of Cs₂TiAs₂.", "No moments survive from a start with parallel spins.", "The band gap is direct, at the zone-boundary point k = (0, 1, 0). Here k is in the reciprocal axes of the conventional cell.", "At its size, the gap in r²SCAN+rVV10 is typically 20 to 40% too narrow, by our tests, and can be under half the real one."]}, "run_times": {"relaxation_and_ground_state": ["The learned potential PET-MAD, first guess at the structure, which DFT may not use (10 atoms): 10 s on 4 vCPUs (AMD EPYC).", "r²SCAN+rVV10 single point, 3 runs (10 atoms): from 58 s (32 k-points) to 2.3 min (32 k-points, spin-polarised) on 4 vCPUs (Intel Xeon), summing to 5.0 min.", "r²SCAN+rVV10 relaxation, 2 runs (10 atoms): 38 s (120 k-points, 2 steps) and 2.3 min (48 k-points, 9 steps) on 16 vCPUs (Intel Xeon).", "r²SCAN+rVV10 single point with band energies (10 atoms, 72 k-points, bands at 80 k-points): 37 s on 16 vCPUs (Intel Xeon).", "r²SCAN+rVV10 single point with band energies (10 atoms, 72 k-points, bands at 4 k-points): 70 s on 4 vCPUs (Intel Xeon).", "r²SCAN+rVV10+SOC single point with band energies (10 atoms, 32 k-points, bands at 9 k-points): 1.9 min on 16 vCPUs (Intel Xeon).", "Together these used 1.9 vCPU-hours."]}}